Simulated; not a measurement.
{"formula": "Ag2CoScF7", "space_group": "Imma", "property": "vacancy", "of": {"defect": "Sc vacancy", "charge": 0}, "method": {"name": "r²SCAN+U (U = 2.3 eV on Co) supercell, relaxed in a fixed cell", "program": "dft", "known_error": ""}, "notes": ["Only the neutral defect was calculated, though in a crystal with a gap a charged one may cost less.", "The remaining notes are on the crystal's structure and ground state.", "In our tests on five chlorides and bromides, the gap in r²SCAN with a U was up to 1.5 eV too narrow. We have tested no fluoride, whose gap may be several eV too narrow.", "r²SCAN+U can choose the wrong magnetic order, or give one to a crystal that really has none."], "structure": {"cell": {"a": 7.486, "b": 10.544, "c": 7.804}, "sites": [["Ag", "4a", 0, 0, 0], ["Ag", "4c", 0.25, 0.25, 0.25], ["Co", "4d", 0.25, 0.25, 0.75], ["Sc", "4b", 0, 0, 0.5], ["F", "4e", 0, 0.25, 0.8369], ["F", "8h", 0, 0.0941, 0.271], ["F", "16j", 0.1982, 0.1186, 0.5646]], "relaxed_in": "r²SCAN+U (U = 2.3 eV on Co)", "starting_structure": "a calculated one from the Materials Cloud three-dimensional crystals database, as copied in the data set Massive Atomic Diversity"}, "values": {"formation_energy_with_its_atom_put_in_its_element_eV": null, "element_as": null, "change_of_net_moment_muB": null}, "ground_state": {"method": "r²SCAN+U", "program": "dft", "energy_above_hull_meV_per_atom": 19, "magnetic_order": "antiferromagnetic"}, "notes_on_the_results": {"notes": ["Its energy isn't settled. The crystal itself has a lower form, into which the defect lets it relax. With the atom put back, the supercell of 88 atoms relaxes to 3 meV per atom under the crystal, or 0.25 eV in all. There F has moved furthest, by 0.36 Å, and to within 0.1 Å the space group is Pnma. It changes how the orbitals are filled over 5.1 Å away, so the supercell has left the crystal's state. In a supercell of 88 atoms that repeats every 10.8 Å, the calculation gave 13.27 eV for the vacancy, against hcp Sc (space group P6_3/mmc, ferromagnetic in r²SCAN, unlike the real metal; the moments lower that metal by about 40 meV per Sc atom). The vacancy is set against the supercell relaxed without it, which lies 0.25 eV under the undistorted crystal. The cell's net moment changed by 1.84 μB. A lone vacancy's energy in this crystal may be very different, so nothing here counts as a value. A learned potential (PET-OMat) gave DFT its first guess. Four further starting structures for DFT had a new bond between two of the vacancy's anions, or one anion moved into the empty site. Those gave no clearly lower form."]}, "run_times": {"this_property": ["The learned potential PET-OMat, relaxations of a supercell with a vacancy (87 atoms, 1 defect position): 1.8 min on 16 vCPUs (AMD EPYC).", "r²SCAN+U relaxation in a fixed cell, 18 runs (9 k-points, spin-polarised): from 6.5 min (88 atoms, 15 steps) to 37 min (87 atoms, 36 steps) on 16 vCPUs (AMD EPYC), summing to 6.2 h.", "r²SCAN+U single point, 2 runs (22 atoms, spin-polarised): 42 s (4×4×4 k-mesh) and 47 s (36 k-points) on 4 vCPUs (Intel Xeon).", "r²SCAN+U single point, 3 runs (16 k-points, spin-polarised): from 2.3 min (87 atoms) to 3.7 min (88 atoms) on 16 vCPUs (AMD EPYC), summing to 8.4 min.", "r²SCAN+U relaxation in a fixed cell, with its SCF unconverged (87 atoms, 9 k-points, spin-polarised): 23 min on 16 vCPUs (AMD EPYC).", "r²SCAN+U relaxation in a fixed cell, unfinished (87 atoms, 9 k-points, spin-polarised): 5.0 h on 32 vCPUs (AMD EPYC).", "Together these used 268 vCPU-hours.", "Its runs, timed or not, include those on the perfect crystal, but not any shared ones behind its element's energy."]}}